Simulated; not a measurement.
{"formula": "Ti5Co4Ga", "space_group": "P4/mmm", "property": "Bader charges", "method": {"name": "r²SCAN, with Bader's analysis of the density", "program": "our DFT code", "known_error": "In our tests on over 100 crystals, our DFT code's and VASP's mean charges of an element differed by 0.01 e in the median, and by about 0.3 e at most, in perchlorates, where our DFT code's match a calculation with all the electrons."}, "notes": ["Sites are numbered by element in the order of the structure's list, and are given only where an element's atoms differ by 0.05 e or more.", "A Bader charge is not an oxidation state: in a salt it's usually smaller, and in an alloy it also counts how the atoms share the space.", "Our own script averages the atoms' charges, and gives any maximum of the density on a bond between two like atoms of a non-metal or metalloid to those atoms.", "Electrons between the atoms, as in an electride, count as an atom's unless the density has a maximum there.", "The remaining notes are on the crystal's structure and ground state.", "r²SCAN puts the magnetic metals Cr, Fe and Co too low in energy beside many of their compounds, so one that has been made can seem unstable, most of all where that element is among its competing phases.", "r²SCAN can give a metal moments that are too large, or that the real one lacks, and can choose the wrong order."], "values": {"mean_charges_e": {"Ti": 1.25, "Co": -1.29, "Ga": -1.09}, "charges_of_unlike_sites_e": {"Ti1": 1.32, "Ti2": 1.32, "Ti3": 1.15, "Co1": -1.33, "Co2": -1.26}, "mean_basin_volumes_Å3": {"Ti": 10.3, "Co": 16.8, "Ga": 19.2}}, "structure": {"cell": {"a": 3, "c": 15.337}, "sites": [["Ti", "1a", 0, 0, 0], ["Ti", "2g", 0, 0, 0.1943], ["Ti", "2g", 0, 0, 0.3883], ["Co", "2h", 0.5, 0.5, 0.0963], ["Co", "2h", 0.5, 0.5, 0.2903], ["Ga", "1d", 0.5, 0.5, 0.5]], "relaxed_in": "r²SCAN", "starting_structure": "a calculated one from the Alexandria database"}, "ground_state": {"method": "r²SCAN", "program": "our DFT code", "energy_above_hull_meV_per_atom": 23, "magnetic_order": "ferromagnetic"}, "run_times": {"this_property": ["Our DFT code, r²SCAN single point with Bader charges (10 atoms, 676 k-points, spin-polarised): 39 s on 16 vCPUs (AMD EPYC)."]}}